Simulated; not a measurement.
{"formula": "K2Be2Si3O9", "space_group": "P2_1/c", "property": "refractive index and optical absorption", "method": {"name": "r²SCAN by independent particles, moved to HSE06's gap, without excitons, local fields, phonons or spin–orbit coupling", "program": "dft", "known_error": "In our tests on 54 crystals with direct gaps over 1.2 eV, it missed the refractive index measured below the gap by 3% on average, while Abbe numbers were about a quarter too high, and absorption near the edge was often only half the measured."}, "notes": ["The onsets share the error of HSE06's gap. In our tests on 19 crystals other than halides to which it gave over 6 eV, HSE06 missed the measured gap, mostly an edge of absorption, by 0.65 eV on average, and was usually too narrow.", "The remaining notes are on the crystal's structure and ground state.", "The gap in r²SCAN is typically 20 to 30% too narrow, by our tests."], "structure": {"cell": {"a": 10.213, "b": 6.909, "c": 12.119, "beta": 106.83}, "sites": [["K", "4e", 0.0394, 0.1283, 0.3565], ["K", "4e", 0.4401, 0.6111, 0.8525], ["Be", "4e", 0.0703, 0.5907, 0.4577], ["Be", "4e", 0.4358, 0.5725, 0.5575], ["Si", "4e", 0.2429, 0.1809, 0.1269], ["Si", "4e", 0.2576, 0.0314, 0.8183], ["Si", "4e", 0.2617, 0.6141, 0.0799], ["O", "4e", 0.0994, 0.0731, 0.0667], ["O", "4e", 0.1211, 0.6984, -0.0008], ["O", "4e", 0.123, 0.5063, 0.3561], ["O", "4e", 0.2421, 0.2461, 0.7563], ["O", "4e", 0.2594, 0.1221, 0.555], ["O", "4e", 0.264, 0.626, 0.2173], ["O", "4e", 0.3739, 0.049, 0.1406], ["O", "4e", 0.3983, 0.0187, 0.9219], ["O", "4e", 0.3984, 0.7021, 0.0599]], "relaxed_in": "r²SCAN", "starting_structure": "a measured one from the Crystallography Open Database"}, "values": {"refractive_index_at_long_wavelengths": 1.54, "electronic_permittivity": 2.38, "refractive_index_at_589_nm": 1.55, "refractive_index_at_589_nm_by_polarisation": {"along b": 1.55, "at 6° from c": 1.55, "nearly perpendicular to the bc plane": 1.56}, "birefringence_at_long_wavelengths": 0.011, "birefringence_at_589_nm": 0.011, "abbe_number": 84, "onset_of_direct_absorption_at_1_per_μm_eV": 7.65, "onset_above_band_gap_eV": 0.99, "onset_of_direct_absorption_at_10_per_μm_eV": 8.65, "direct_absorption_at_589_nm_per_μm": 0, "efficiency_of_an_ideal_solar_cell_0.5_μm_thick_by_direct_absorption_percent": 0.0}, "ground_state": {"method": "r²SCAN", "program": "dft", "energy_above_hull_meV_per_atom": 0, "magnetic_order": "none"}, "notes_on_the_results": {"notes": ["Every transition is moved up by 1.13 eV, which makes the least direct gap 6.71 eV, as in HSE06. The band gap in HSE06 is 6.67 eV, and without phonons nothing is absorbed between the two.", "The transition across r²SCAN's least direct gap, at Γ, is weak: its Kane energy 2|p|²/m is 0.06 eV, as a mean over polarisations. The first transition at that point whose mean Kane energy is 1 eV or more lies 1.78 eV higher.", "Direct absorption that is under 1 per μm, but can still matter in a thick piece, begins at the least direct gap of 6.71 eV.", "Some polarisation reaches 1 per μm at 7.53 eV, and at 7.73 eV all of them do, a spread of 0.20 eV. The first polarisation lies nearly perpendicular to the bc plane and the last at 41° from c, 54° apart.", "Up to 14 eV, the mean ε₂, smoothed by 0.1 eV, has a peak of 2.5 at 11.2 eV."]}, "run_times": {"this_property": ["HSE06 single point with band energies (64 atoms, 8 k-points, bands at 5 k-points): 39 s on 32 vCPUs (AMD EPYC).", "r²SCAN single point with independent-particle optics (64 atoms, 24 k-points, 12-point k-mesh for the optics, 368 bands, k·p interpolation between the k-points): 56 s on 16 vCPUs (AMD EPYC).", "r²SCAN single point with independent-particle optics (64 atoms, 24 k-points, 1 k-point for the optics, 125 empty bands): 32 s on 16 vCPUs (AMD EPYC).", "Together these used 44 vCPU-minutes."]}}